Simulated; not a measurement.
{"property": "binding of a point defect to a dislocation", "host": "Si", "host_structure": "diamond-cubic", "dislocation": "30° Shockley partial", "burgers_vector": "1/6⟨112⟩, 2.22 Å long", "line": "⟨110⟩", "glide_plane": "{111}", "form": "glide set, with its core atoms paired along the line", "defect": "interstitial Be", "series": ["Interstitials at the 30° Shockley partial in Si, by defect", "Interstitial Be at the dislocations of Si, by dislocation", "Interstitial Be at the 30° Shockley partial in diamond-cubic elements, by host"], "definition": "The defect's energy in the perfect crystal less that at its best place found at the core, each over the same cell without it, so that a positive value means attraction. The defect is defined by the atoms added and removed, and may take any shape. The main value has the Fermi level at the middle of each method's own gap, and on each side the charge that HSE06 makes stable there, among those found. The cores' own bands keep their filling.", "cell": "A periodic cell of 576 atoms, 15.4 Å long along the line, has two straight dislocations of opposite sign, joined by a ribbon of intrinsic stacking fault. Each lies 18 Å from the nearest other, and the cell was strained to cancel its mean stress, except along the line. One dislocation takes the defect.", "method": "Plane-wave PAW DFT in our DFT code, at 0 K, with no vibrations or spin–orbit coupling. Every run has a cutoff of 330 eV (the middle of its fade, and below the program's default for many elements) and Gaussian smearing of 0.01 eV. r²SCAN relaxed the structures, at its own lattice. The values in HSE06 and a dielectric-dependent r²SCAN hybrid (8.5% exact exchange, which is 1/ε∞ in r²SCAN) are single points on those. Each supercell's energy follows our DFT code's search for lower electronic states, magnetic ones included. The reference is a perfect supercell of 576 atoms with the same length along the line. Forces are under 0.02 eV/Å, at the k-point (¼, ¼, ¼). Charged cells have Kumagai and Oba's correction, with r²SCAN's static permittivity (a mean of 11.7), and the two cells are aligned by the potential at the atoms farthest from the cores. A charge counts only where our own test finds its carriers bound to the defect, and not spread through the cell or along a core. A carrier that only a hybrid's own relaxation would trap is missed.", "search": "At the core the learned potential PET-MAD made 96 relaxations, from unlike hollows and other places and from random leaps. At each charge of the main search another learned potential relaxed 76 starts. In 136 more in all, the interstitial had changed places with a near atom. DFT relaxed 14 structures: the lowest of those, and at other charges its own lowest. The perfect crystal was searched likewise, with 10 in DFT.", "known_errors": "This kind of calculation missed its small check against measurements. In Si, r²SCAN binds neutral O 44% and neutral B 90% more strongly than measured, and neutral Au 53% more weakly, though measurements average over sites. A weaker check of sites, mostly against images of nitride alloys, passed with 9 of 10: in eight cases in GaN, AlN and diamond (four from one experiment) r²SCAN puts the solute on the observed side of the core, as its size alone would, and in GaN it picks the dislocation that gathers more Al, but not the one that gathers more Mg. Binding energies in other hosts, and the charge levels, are unchecked. In 15 repeats, a cell with 1.8 times the atoms changed r²SCAN's binding by 0.025 eV (3%) on average, and by up to 0.08 eV (20%) for a charged dopant in GaAs. In 5, a longer line changed it by 0.016 eV (1%) on average. In 29 random cases, two searches from different seeds, one twice as wide and neither with exchanges of atoms, gave main values within 0.05 eV in 25. For a vacancy and an interstitial in SiC they differed by 0.6 and 0.7 eV (19 and 66%). In 6 cases the energy at some charge differed by over 0.1 eV, so the other charges and the levels are less sure. On 67 bindings in 14 semiconductors, r²SCAN in VASP differed by 0.024 eV (2%) on average, and at most by 0.18 eV (43%), for Cu in InP. That leaves out five in which VASP ended in another spin state, and those in which it gave no value. In 58 tests of r²SCAN, PBEsol and RPBE on small cells, these settings gave forces within 0.5% of those at 600 eV with the default cores.", "charge": {"at_the_core": 0, "in_the_perfect_crystal": 1}, "binding_energy_eV": {"r²SCAN": 0.9, "HSE06": 0.97, "dielectric-dependent r²SCAN hybrid": 0.93}, "agreement": "All find attraction. They span 0.07 eV, or 7% of their mean size.", "by_charge": {"+2": {"r²SCAN at the core": "8 Si at 2.19–2.62 Å, 0.0 μB", "r²SCAN in the perfect crystal": "10 Si at 2.40–2.76 Å, 0.0 μB", "binding_eV": {"r²SCAN": 0.47, "HSE06": 0.48}}, "+1": {"r²SCAN at the core": "6 Si at 2.24–2.36 Å, 1.0 μB", "r²SCAN in the perfect crystal": "6 Si at 2.29–2.30 Å, 1.0 μB", "binding_eV": {"r²SCAN": 0.58, "HSE06": 0.57}}, "0": {"r²SCAN at the core": "4 Si at 2.15–2.46 Å, 0.0 μB", "r²SCAN in the perfect crystal": "10 Si at 2.39–2.74 Å, 0.0 μB", "binding_eV": {"r²SCAN": 1.06, "HSE06": 1.28}}, "−2": {"r²SCAN at the core": "not calculated", "r²SCAN in the perfect crystal": "leaves electrons in a band"}}, "charge_levels": {"about": "Transitions between the charges that count, in eV above the perfect crystal's valence edge, so with no shallow, hydrogen-like ones. HSE06 has only the charges that r²SCAN makes stable in or near its gap, at the core or in the crystal. The core's are given only within the window in which the clean core stays neutral, as judged by the clean array's bands and by opening a bond to trap two carriers.", "r²SCAN": {"crystal's_gap": 0.77, "in_the_perfect_crystal": {"+2/+1": 0.14, "+1/0": 0.55}, "window": [0.14, 0.73], "at_the_core": "none found", "binding_eV_with_the_Fermi_level_at_the_window's_ends": [0.65, 1.06]}, "HSE06": {"crystal's_gap": 1.15, "in_the_perfect_crystal": {"+2/+1": 0.42, "+1/0": 0.89}, "window": [0.16, 1.11], "at_the_core": {"+2/0": 0.25}, "binding_eV_with_the_Fermi_level_at_the_window's_ends": [0.48, 1.28]}}, "by_place": {"about": "r²SCAN's binding at each unlike place that it relaxed, with the charge +2 there and in the perfect crystal.", "columns": ["x from the core's middle (Å)", "y", "the clean site's volume (% over the crystal's)", "nearest atoms", "binding (eV)"], "rows": [[2.2, 1.8, 0.1, "8 Si at 2.19–2.62 Å", 0.47], [3.2, -1.3, 0.3, "7 Si at 2.15–2.50 Å", 0.45], [0.0, -1.3, 3.5, "6 Si at 2.23–2.37 Å", 0.4], [-1.4, 1.7, 0.1, "6 Si at 2.24–2.41 Å", 0.28]]}, "structures_in_r²SCAN": {"about": "Of the main states. Atoms are given in Å from the guest, with z along the line, and at the core y normal to {111}. The crystal's nearest neighbours are 2.36 Å apart. An interstitial's clean site is the six nearest atoms of the clean cell. A Löwdin charge depends on its basis, and suits only a comparison of the two places.", "clean_core": {"period_ang": 7.7, "in_7.70_ang_of_line": {"rings_of_3_4_5_or_7_atoms": {"5": 3}, "atoms_without_their_four_usual_neighbours": {}}, "shortest_and_longest_bonds_ang": {"Si–Si": [2.31, 2.46]}, "least_and_greatest_bond_angle_deg": [90, 126]}, "at_the_core": {"ang_from_the_core's_middle": 0.9, "side": "the extra half-plane's (compressed)", "clean_site's_Voronoi_volume_percent_over_the_crystal's": 1.1, "electron's_potential_energy_at_the_clean_site_over_the_far_atoms'_eV": 0.03, "nearest_atoms": "4 Si at 2.15–2.46 Å", "host_atoms_that_moved_over_0.3_bonds": 1, "Lowdin_charge_e": 1.33, "moment_added_to_the_cell_muB": 0.0, "atoms": ["Be 0.00 0.00 0.00", "Si -0.12 -0.06 -2.15", "Si 0.01 -0.06 2.19", "Si -1.95 -1.04 -0.82", "Si 0.04 2.16 -1.17", "Si 1.95 -1.04 -1.52", "Si 3.16 -0.27 0.41", "Si -1.06 2.96 0.80", "Si 2.08 -1.07 2.34", "Si -3.12 -0.26 1.10", "Si 0.04 2.20 2.70", "Si -1.94 -1.04 3.03", "Si -1.73 -3.37 -0.45", "Si 2.24 2.93 -1.34", "Si 3.29 2.10 0.56", "Si -3.22 2.09 0.97", "Si -3.07 -0.26 -2.81"]}, "in_the_perfect_crystal": {"nearest_atoms": "6 Si at 2.29–2.30 Å", "host_atoms_that_moved_over_0.3_bonds": 0, "Lowdin_charge_e": 1.52, "moment_added_to_the_cell_muB": 1.0, "guest's_Hirshfeld_moment_muB": 0.21, "charge_correction_eV": 0.07, "atoms": ["Be 0.00 0.00 0.00", "Si -1.17 1.97 0.00", "Si -0.04 -1.21 -1.95", "Si -0.04 -1.21 1.95", "Si 1.18 -1.97 0.00", "Si 0.05 1.21 -1.95", "Si 0.05 1.21 1.95", "Si -3.35 -1.18 0.00", "Si 3.36 1.19 0.00", "Si -3.38 1.17 0.00", "Si -2.26 -1.98 -1.93", "Si -2.27 -1.98 1.93", "Si 2.27 1.99 1.93", "Si 2.27 1.99 -1.93", "Si 3.39 -1.17 0.00"]}}, "run_times": ["r²SCAN relaxation of the host alone in the dipole's cell, with a search for lower electronic states, in our DFT code (576 atoms): 293 s on 32 vCPUs (AMD EPYC).", "a search of a defect's sites and shapes, with the learned potential PET-MAD, 2 runs (576 atoms): 222 to 358 s each on 16 vCPUs (Intel Xeon).", "r²SCAN relaxation of the defect in the dipole's cell, with a search for lower electronic states, in our DFT code, 14 runs (577 atoms): 26 to 99 s each on one H100.", "relaxations with a learned potential, and not DFT, 14 runs (577 atoms): 4 to 16 s each on one shared H100.", "r²SCAN relaxation of the host after the guest has left, in the dipole's cell, with a search for lower electronic states, in our DFT code (576 atoms): 32 s on one H100.", "HSE06 single point of the defect in the dipole's cell, with a search for lower electronic states, in our DFT code, 3 runs (577 atoms): 46 to 49 s each on one H100.", "HSE06 single point of the host alone in the dipole's cell, with a search for lower electronic states, in our DFT code (576 atoms): 46 s on one H100.", "r²SCAN relaxation of carriers that the clean core traps, in the dipole's cell, with a search for lower electronic states, in our DFT code, 2 runs (576 atoms): 335 to 360 s each on 32 vCPUs (AMD EPYC).", "dielectric-dependent r²SCAN hybrid single point of the defect in the dipole's cell, with a search for lower electronic states, in our DFT code (577 atoms): 60 s on one H100.", "dielectric-dependent r²SCAN hybrid single point of the host alone in the dipole's cell, with a search for lower electronic states, in our DFT code (576 atoms): 57 s on one H200.", "r²SCAN relaxation of the host alone in the perfect supercell, with a search for lower electronic states, in our DFT code (576 atoms): 321 s on 32 vCPUs (AMD EPYC).", "r²SCAN relaxation of the defect in the perfect supercell, with a search for lower electronic states, in our DFT code, 10 runs (577 atoms): 25 to 111 s each on one H100.", "HSE06 single point of the defect in the perfect supercell, with a search for lower electronic states, in our DFT code, 3 runs (577 atoms): 46 to 51 s each on one H100.", "HSE06 single point of the host alone in the perfect supercell, with a search for lower electronic states, in our DFT code (576 atoms): 47 s on one H100.", "dielectric-dependent r²SCAN hybrid single point of the defect in the perfect supercell, with a search for lower electronic states, in our DFT code (577 atoms): 67 s on one H100.", "dielectric-dependent r²SCAN hybrid single point of the host alone in the perfect supercell, with a search for lower electronic states, in our DFT code (576 atoms): 56 s on one H200."]}